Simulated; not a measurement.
{"formula": "CuFeO(PO4)", "space_group": "Pnma", "property": "surface energy and band edges", "of": {"face": "(1 0 1)", "terminations": ["O, with 4 Cu at 0.25 Å beneath it as cut", "FeO2, with O at 0.52 Å beneath it as cut"]}, "method": {"name": "r²SCAN+U (U = 2.5 eV on Fe) on a slab", "program": "dft"}, "notes": ["The cut breaks 15.0 Cu–O (1.96 to 2.43 Å) and 6.0 Fe–O (1.90 to 2.26 Å) bonds per nm², for the two new faces together.", "The slab's two sides differ, so its energy and stress are their means, and any pair of numbers is in the order of the terminations.", "With a U, the d or f electrons at a face may have several states, and no other was sought.", "The slab is bare and stoichiometric. A learned potential (PET-OMat) chose its cut.", "The remaining notes are on the crystal's structure and ground state.", "r²SCAN+U can choose the wrong magnetic order, or give one to a crystal that really has none."], "caution": "Some of these results are doubtful; see the notes after them.", "values": {"mean_surface_energy_J_per_m2": null, "ionisation_energy_eV": null, "electron_affinity_eV": null}, "structure": {"cell": {"a": 7.584, "b": 6.407, "c": 7.144}, "sites": [["Cu", "4a", 0, 0, 0], ["Fe", "4c", 0.1757, 0.25, 0.287], ["P", "4c", 0.3921, 0.25, 0.8691], ["O", "4c", 0.0687, 0.25, 0.5313], ["O", "4c", 0.2364, 0.25, 0.0042], ["O", "4c", 0.4152, 0.25, 0.3699], ["O", "8d", 0.1236, 0.5564, 0.2399]], "relaxed_in": "r²SCAN+U (U = 2.5 eV on Fe)", "starting_structure": "a measured one from the Crystallography Open Database", "slab": {"atoms": 192, "thickness_A": 15.6, "surface_cell": {"a": 10.42, "b": 12.81, "gamma": 89.9}}}, "ground_state": {"method": "r²SCAN+U", "program": "dft", "energy_above_hull_meV_per_atom": 0, "magnetic_order": "antiferromagnetic"}, "notes_on_the_results": {"notes": ["As cut, the slab has an electric field inside, from a polar cut or from charge that passes between its sides, and it wasn't relaxed. Another termination of this face needn't have one. Such a field tilts a slab's levels, and makes its energy depend on its thickness. So its figures are unreliable, and none is given as a value.", "The remaining notes are on the crystal's structure and ground state.", "In its magnetic order, a distortion shifts atoms by up to 0.02 Å, which is averaged out in the structure that is given.", "The crystal has moments on Cu, which has no U, and in our tests on such compounds the gap in r²SCAN+U was typically a third of HSE06's."], "on_the_method": {"known_error": "None applies, since it gives no value."}}, "run_times": {"this_property": ["The learned potential PET-OMat, first guess at the structure, which DFT may not use (64 atoms): 13 s on 4 vCPUs (Intel Xeon).", "The learned potential PET-OMat, screening and relaxations of candidate slabs, 7 runs: from 9 s (at most 96 atoms) to 20 min (at most 200 atoms, 8 faces) on 16 vCPUs, summing to 43 min.", "r²SCAN+U relaxation in a fixed cell, 6 runs (spin-polarised, cell with vacuum): from 1.9 min (64 atoms, 9 k-points, 8 steps) to 15 min (192 atoms, 8 k-points, 7 steps) on 16 vCPUs, summing to 43 min.", "r²SCAN+U single point, 15 runs (spin-polarised): from 26 s (64 atoms, 18 k-points) to 17 min (192 atoms, 12 k-points, cell with vacuum) on 16 vCPUs, summing to 49 min.", "r²SCAN+U single point, 2 runs (spin-polarised): 10 min (64 atoms, 390 k-points) and 13 min (192 atoms, 30 k-points, cell with vacuum) on 32 vCPUs.", "r²SCAN+U single point with band energies, 4 runs (spin-polarised): from 23 s (64 atoms, 12 k-points, bands at 1 k-point) to 24 min (192 atoms, 12 k-points, bands at 17 k-points, cell with vacuum) on 16 vCPUs, summing to 48 min.", "HSE06 single point with band energies (64 atoms, 8 k-points, bands at 2 k-points, spin-polarised): 93 s on 32 vCPUs (AMD EPYC).", "HSE06 single point (128 atoms, 2 k-points, spin-polarised, cell with vacuum): 5.6 min on 16 vCPUs (AMD EPYC).", "HSE06 single point (128 atoms, 6 k-points, spin-polarised, cell with vacuum): 49 min on 32 vCPUs (AMD EPYC).", "HSE06 single point (64 atoms, 4 k-points, spin-polarised, cell with vacuum): 38 min on 16 vCPUs (AMD EPYC).", "Together these used 100 vCPU-hours.", "These runs were for 5 cuts of its faces together."]}}